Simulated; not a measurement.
{"formula": "TaWTe4", "space_group": "Pmn2_1", "property": "band gap", "method": {"name": "HSE06, without phonons or spin–orbit coupling, but for the values that name the coupling", "program": "dft", "known_error": "In our tests HSE06 closed several narrow gaps, of up to 0.3 eV, and an optical one of 0.75 eV. A zero can also be false where the real crystal has a lower symmetry."}, "notes": ["The calculation keeps the crystal's symmetry, so it could miss a gap that needs orbitals or charges to order, or atoms to pair."], "values": {"band_gap_eV": 0.0, "band_gap_with_spin_orbit_eV": 0.0}, "structure": {"cell": {"a": 3.54, "b": 6.484, "c": 13.645}, "sites": [["Ta", "2a", 0, 0.0615, 0], ["W", "2a", 0, 0.5813, 0.4868], ["Te", "2a", 0, 0.193, 0.3905], ["Te", "2a", 0, 0.3256, 0.8417], ["Te", "2a", 0, 0.6623, 0.0961], ["Te", "2a", 0, 0.8358, 0.6471]], "relaxed_in": "r²SCAN+rVV10", "starting_structure": "a calculated one, made by putting other elements into a structure from the Materials Project or the Crystallography Open Database and relaxing it with the learned potential PET-OMat"}, "ground_state": {"method": "r²SCAN+rVV10", "program": "dft", "energy_above_hull_meV_per_atom": 9, "band_gap_eV": 0.0, "band_gap_with_spin_orbit_eV": 0.0, "magnetic_order": "none"}, "notes_on_the_results": {"notes": ["When HSE06 is made self-consistent with spin–orbit coupling, there is still no gap."]}, "run_times": {"this_property": ["HSE06 single point with band energies (12 atoms, 64 k-points, bands at 4 k-points): 34 s on 16 vCPUs (AMD EPYC).", "HSE06 single point (12 atoms, 64 k-points): 20 s on 16 vCPUs (AMD EPYC).", "r²SCAN+SOC single point with band energies (12 atoms, 100 k-points, with a search for the band edges over many further k-points): 18 s on 16 vCPUs (AMD EPYC).", "HSE06+SOC single point with band energies (12 atoms, 64 k-points, bands at 1 k-point): 6.8 min on 32 vCPUs (Intel Xeon).", "r²SCAN single point (12 atoms, 30 k-points): 9 s on 4 vCPUs (Intel Xeon).", "r²SCAN single point (12 atoms, 288 k-points): 8 s on 16 vCPUs (AMD EPYC).", "r²SCAN single point with band energies (12 atoms, 144 k-points, bands at 156 k-points): 16 s on 16 vCPUs (AMD EPYC).", "Together these used 4.1 vCPU-hours."]}}